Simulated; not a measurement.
{"formula": "Bi2Cu2HfO4S2", "space_group": "I4/mmm", "property": "band gap under pressure", "method": {"name": "r²SCAN, from cells of slightly less and more volume with the shape and atoms relaxed, at 0 K", "program": "dft", "known_error": "In our tests of r²SCAN on nine mostly stiff crystals without moments, the gap's dE/d ln V was on average 1.0 eV from the measured one and its dE/dP 7 meV per GPa, though a soft crystal's error per GPa can be many times that."}, "notes": ["The remaining notes are on the crystal's structure and ground state.", "r²SCAN binds monovalent Cu in oxides too weakly against divalent Cu and the metal, by about 0.1 eV for each Cu atom in our test against measurement. So it makes Cu₂O unstable against CuO and Cu, though the real one is stable.", "The ground state's two gaps alone don't show whether spin–orbit coupling has inverted the bands.", "r²SCAN puts Cu's and Ag's filled d levels too high, so such a compound's gap is typically 0.8 to 1.5 eV too narrow, and can close.", "With spin–orbit coupling a gap in r²SCAN is usually too narrow, unless the bands are inverted, so it needn't be nearer the real one than the gap without."], "caution": "Some of these results are doubtful; see the notes after them.", "values": {"gap_slope_with_pressure_meV_per_GPa": 31.2, "gap_slope_with_log_volume_eV": -3.77, "least_direct_gap_slope_with_log_volume_eV": -6.1, "hydrostatic_bulk_modulus_GPa": 121}, "structure": {"cell": {"a": 3.727, "c": 22.893}, "sites": [["Bi", "4e", 0, 0, 0.3881], ["Cu", "4d", 0, 0.5, 0.25], ["Hf", "2a", 0, 0, 0], ["O", "8g", 0, 0.5, 0.054], ["S", "4e", 0, 0, 0.1849]], "relaxed_in": "r²SCAN", "starting_structure": "a calculated one from the Alexandria database"}, "ground_state": {"method": "r²SCAN", "program": "dft", "energy_above_hull_meV_per_atom": 50, "band_gap_eV": 0.76, "band_gap_with_spin_orbit_eV": 0.45, "magnetic_order": "none"}, "notes_on_the_results": {"notes": ["With 2% less and more volume (steps of 0.02 in ln V), and the shape and atoms relaxed, the pressure changes by +2.54 and −2.30 GPa, which is a bulk modulus of 121 GPa. Each 1% of volume changes a by 0.24% and c by 0.52%.", "The r²SCAN gap changes by +74 meV when squeezed and by −76 meV when stretched, so dE/d ln V is −3.77 eV and dE/dP is 31.2 meV per GPa.", "The least direct gap changes by +121 meV when squeezed and by −124 meV when stretched, so its dE/d ln V is −6.10 eV and its dE/dP is 50.5 meV per GPa.", "Spin–orbit coupling may invert the bands, and these values, which leave it out, could then be far off."]}, "run_times": {"this_property": ["r²SCAN relaxation in a fixed cell, 5 runs (11 atoms, 256 k-points): from 5 s (1 step) to 11 s (4 steps) on 16 vCPUs (AMD EPYC), summing to 41 s.", "r²SCAN single point with band energies, 3 runs (11 atoms, 144 k-points): from 8 s (bands at 31 k-points) to 9 s (bands at 30 k-points) on 4 vCPUs (AMD EPYC), summing to 26 s.", "Together these used 13 vCPU-minutes."]}}